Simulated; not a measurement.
{"formula": "Ti3CuIn", "space_group": "C2/m", "property": "relaxed structure and formation energy", "method": {"name": "r²SCAN", "program": "dft", "known_error": "On alloys and other crystals with few anions or none in our tests, it missed measured formation enthalpies by 0.05 eV per atom and volumes by 1.5% on average. Its competing phases and elements may have used any of our builds. Put on one zero, their energies agreed within 0.13 meV per atom in nine of ten, but about one magnetic run in fifty ended in another state."}, "notes": ["A learned potential took the relaxation's first steps, and DFT finished it. No distortion of lower symmetry was looked for, except any that an order of spins or orbitals brings, so the crystal may be unstable against one.", "The hull is built from a list of measured and predicted phases of these elements, in the same method. Most of those were relaxed by a learned potential and then loosely by DFT, which in a few left the potential's cell as it was.", "In our tests the cohesive energies of 22 transition metals missed by 0.4 eV per atom on average, and a compound carries its elements' errors in proportion.", "The states at the Fermi level are averaged over about 0.1 eV.", "A label such as Ti1 counts that element's sites, in the structure's order.", "The formation energy is relative to ω-Ti (lower in r²SCAN than its usual form), fcc Cu and tetragonal In.", "Our list of phases has no other structure of this formula, so none was compared.", "r²SCAN can give a metal moments that are too large, or that the real one lacks, and can choose the wrong order."], "values": {"formation_energy_eV_per_atom": -0.15, "energy_above_hull_meV_per_atom": 49, "cohesive_energy_eV_per_atom": 4.22, "band_gap_eV": 0.0, "states_at_fermi_level_per_eV_per_atom": 0.51, "unenhanced_sommerfeld_coefficient_mJ_per_K2_per_mol_of_atoms": 1.21, "density_g_per_cm3": 6.31, "volume_Å3_per_atom": 16.96, "magnetic_order": "antiferromagnetic", "kind_of_order_is_decided_in_this_method": true, "net_moment_μB_per_formula_unit": 0.0, "dimensions_of_bonding": 3, "is_polar": false, "nearest_neighbours_Å": {"Ti–Cu": 2.57, "Ti–Ti": 2.75, "Cu–In": 2.77}, "neighbours": {"Ti1": "1 Cu at 2.62 Å, 7 Ti at 2.75 to 3.05 Å and 4 In (2 at 3.08 and 2 at 3.09 Å) [cuboctahedron]", "Ti2": "4 Cu (2 at 2.57, 1 at 2.74 and 1 at 3.04 Å), 4 Ti (2 at 2.77, 1 at 2.88 and 1 at 2.89 Å) and 3 In (2 at 2.94 and 1 at 3.02 Å)", "Ti3": "8 Ti at 2.77 to 3.03 Å, 2 In at 2.86 and 2.93 Å and 3 Cu (2 at 2.93 and 1 at 3.08 Å)", "Cu": "8 Ti at 2.57 to 3.08 Å and 3 In (2 at 2.77 and 1 at 2.85 Å)", "In": "3 Cu (2 at 2.77 and 1 at 2.85 Å), 9 Ti at 2.86 to 3.09 Å and 1 In at 3.24 Å"}, "shortest_distances_of_other_pairs_Å": {"Cu–Cu": 3.72}, "lowest_mixture_of_other_formulas": [{"formula": "Ti3In", "space_group": "I4/mmm", "share_of_atoms": 0.533, "formation_energy_eV_per_atom": -0.197, "structure_is_from": "the Materials Project"}, {"formula": "Ti2Cu2In", "space_group": "P4_2/mnm", "share_of_atoms": 0.333, "formation_energy_eV_per_atom": -0.223, "structure_is_by_analogy": true}, {"formula": "TiCu", "space_group": "P4/nmm", "share_of_atoms": 0.133, "formation_energy_eV_per_atom": -0.143, "structure_is_from": "the Materials Project"}], "energy_above_that_mixture_meV_per_atom": 49}, "structure": {"cell": {"a": 13.722, "b": 4.279, "c": 5.779, "beta": 88.45}, "sites": [["Ti", "4i", 0.0081, 0, 0.2364], ["Ti", "4i", 0.2012, 0, 0.7968], ["Ti", "4i", 0.3931, 0, -0.0077], ["Cu", "4i", 0.1984, 0, 0.2706], ["In", "4i", 0.3823, 0, 0.4868]], "relaxed_in": "r²SCAN", "before_relaxation": {"source": "a calculated one from the Alexandria database", "space_group": "C2/m", "cell": {"a": 13.794, "b": 4.246, "c": 5.841, "beta": 91.61}, "sites": [["Ti", "4i", 0.0051, 0, 0.2321], ["Ti", "4i", 0.2004, 0, 0.7894], ["Ti", "4i", 0.4002, 0, 0.0121], ["Cu", "4i", 0.1976, 0, 0.2576], ["In", "4i", 0.3822, 0, 0.5014]]}}, "run_times": {"relaxation_and_ground_state": ["The learned potential PET-MAD, first guess at the structure, which DFT may not use (10 atoms): 16 s on 4 vCPUs (AMD EPYC).", "r²SCAN single point, 2 runs (10 atoms): 16 s (270 k-points, light settings) and 17 s (60 k-points, spin-polarised) on 4 vCPUs (AMD EPYC).", "r²SCAN single point, 53 runs (spin-polarised): from 11 s (10 atoms, 324 k-points, light settings) to 2.0 min (20 atoms, 192 k-points, light settings) on 16 vCPUs (AMD EPYC), summing to 34 min.", "r²SCAN relaxation, 2 runs (spin-polarised): 51 s (20 atoms, 120 k-points, 7 steps) and 57 s (10 atoms, 216 k-points, 9 steps) on 16 vCPUs (AMD EPYC).", "r²SCAN single point, 2 runs (10 atoms, 270 k-points, spin-polarised, light settings): 85 s to 2.7 min each on 16 vCPUs (AMD EPYC).", "r²SCAN single point with band energies (20 atoms, 288 k-points, bands at 182 k-points, spin-polarised): 89 s on 16 vCPUs (AMD EPYC).", "Together these used 11 vCPU-hours."]}}